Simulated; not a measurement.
{"formula": "Zn3FeCr8Se16", "space_group": "R3m", "property": "band gap and magnetic moments under pressure", "method": {"name": "r²SCAN, from cells of slightly less and more volume with the shape and atoms relaxed, at 0 K", "program": "dft", "known_error": "In our tests of r²SCAN on nine mostly stiff crystals without moments, the gap's dE/d ln V was on average 1.0 eV from the measured one and its dE/dP 7 meV per GPa, though a soft crystal's error per GPa can be many times that, and those tests say nothing of a magnet's slopes."}, "notes": ["The remaining notes are on the crystal's structure and ground state.", "r²SCAN's large moments can open a gap in a chalcogenide or pnictide of Fe, Co or Ni that is really a metal, as FeSe is, though a real gap may also be over twice as wide.", "r²SCAN can choose the wrong magnetic order, or give one to a crystal that really has none."], "caution": "Some of these results are doubtful; see the notes after them.", "structure": {"cell": {"a": 7.446, "c": 36.474}, "sites": [["Zn", "3a", 0, 0, 0], ["Zn", "3a", 0, 0, 0.125], ["Zn", "3a", 0, 0, 0.5001], ["Fe", "3a", 0, 0, 0.625], ["Cr", "3a", 0, 0, 0.3122], ["Cr", "3a", 0, 0, 0.8126], ["Cr", "9b", 0.1669, 0.8331, 0.3958], ["Cr", "9b", 0.1671, 0.8329, 0.896], ["Se", "3a", 0, 0, 0.1922], ["Se", "3a", 0, 0, 0.4328], ["Se", "3a", 0, 0, 0.692], ["Se", "3a", 0, 0, 0.9328], ["Se", "9b", 0.1541, 0.8459, 0.7693], ["Se", "9b", 0.155, 0.845, 0.2694], ["Se", "9b", 0.1795, 0.8205, 0.0223], ["Se", "9b", 0.1793, 0.8207, 0.5225]], "relaxed_in": "r²SCAN", "starting_structure": "a calculated one from the Materials Project"}, "values": {"gap_slope_with_pressure_meV_per_GPa": null, "gap_slope_with_log_volume_eV": null, "least_direct_gap_slope_with_log_volume_eV": null, "log_moment_slope_with_log_volume": null, "hydrostatic_bulk_modulus_GPa": null}, "ground_state": {"method": "r²SCAN", "program": "dft", "energy_above_hull_meV_per_atom": 0, "band_gap_eV": 0.28, "magnetic_order": "ferrimagnetic"}, "notes_on_the_results": {"notes": ["Under pressure the cell's shape doesn't follow smoothly, so the numbers that follow may be far off, and don't count as results. With 1% less and more volume (steps of 0.01 in ln V), and the shape and atoms relaxed, in the same magnetic order, the pressure changes by +0.79 and −0.75 GPa, which is a bulk modulus of 77.3 GPa. Each 1% of volume changes a by 0.33% and c by 0.33%. The r²SCAN gap changes by 0 meV when squeezed and by +128 meV when stretched. Those make no single slope, as the bottom of the conduction bands moves to another k-point when stretched. The squeezed side alone gives a dE/d ln V of −0.02 eV and the stretched side 12.85, and neither counts as a result. The least direct gap is given no slope, since the cell folds the bands of a smaller one. The integral of the spin density's size, which is 1.14 μB per atom, changes by −0.47% when squeezed and by +0.42% when stretched, so d ln m/d ln V is 0.44. The net moment doesn't change.", "Its elastic constants didn't settle whether the structure is mechanically stable, and these results are for it with its symmetry kept."]}, "run_times": {"this_property": ["r²SCAN relaxation in a fixed cell, 9 runs (28 atoms, 64 k-points, spin-polarised): from 1.9 min (3 steps) to 7.0 min (4 steps) on 16 vCPUs, summing to 42 min.", "r²SCAN single point with band energies, 3 runs (28 atoms, 64 k-points, spin-polarised): from 3.9 min (bands at 87 k-points) to 5.5 min (bands at 86 k-points) on 16 vCPUs (Intel Xeon), summing to 13 min.", "Together these used 15 vCPU-hours."]}}